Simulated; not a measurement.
{"formula": "Ba6Mg7H26", "space_group": "Immm", "property": "spin–orbit splittings at the band edges", "method": {"name": "r²SCAN with spin–orbit coupling", "program": "dft", "known_error": "In our tests on 11 semiconductors with no atom heavier than tellurium, r²SCAN's split-off energies were typically 5% under the measured ones (in Carrier and Wei, arXiv:cond-mat/0403409), while its gaps are usually too narrow, and its spin splittings have had only one test against measurement (Sakano et al., arXiv:1205.3005)."}, "notes": ["The bands, and so the gap, were made self-consistent with spin–orbit coupling, with no atom moved.", "The crystal has an inversion, which with time reversal keeps every level twofold, so no band's spins are split.", "Coordinates of k are in the reciprocal axes of the conventional cell.", "The remaining notes are on the crystal's structure and ground state.", "The gap in r²SCAN is typically 20 to 30% too narrow, by our tests."], "structure": {"cell": {"a": 5.779, "b": 11.901, "c": 14.907}, "sites": [["Ba", "4i", 0, 0, 0.144], ["Ba", "8l", 0, 0.2407, 0.3525], ["Mg", "2b", 0, 0.5, 0.5], ["Mg", "4f", 0.2546, 0.5, 0], ["Mg", "4g", 0, 0.2415, 0], ["Mg", "4j", 0.5, 0, 0.2813], ["H", "4i", 0, 0, 0.4108], ["H", "4j", 0.5, 0, 0.129], ["H", "4j", 0.5, 0, 0.4132], ["H", "8l", 0, 0.2244, 0.127], ["H", "8n", 0.2497, 0.1147, 0], ["H", "8n", 0.2645, 0.3378, 0], ["H", "16o", 0.2311, 0.3878, 0.2455]], "relaxed_in": "r²SCAN", "starting_structure": "a calculated one from the Materials Project"}, "values": {"r²SCAN_gap_without_the_coupling_eV": 3.55, "r²SCAN_gap_with_the_coupling_eV": 3.55, "valence_top_at": "near k = (0.56, 0.25, 0)", "conduction_bottom_at": "near k = (0, 0.54, 0)", "valence_spin_splitting_meV": 0, "valence_spin_splitting_coefficient_α_eV_Å": 0, "conduction_spin_splitting_meV": 0, "conduction_spin_splitting_coefficient_α_eV_Å": 0}, "ground_state": {"method": "r²SCAN", "program": "dft", "energy_above_hull_meV_per_atom": 0, "magnetic_order": "none"}, "notes_on_the_results": {"notes": ["Without the coupling, neither edge is a threefold level that lies clear of the other bands, so no split-off energy is given."]}, "run_times": {"this_property": ["r²SCAN+SOC single point with band energies (39 atoms, 24 k-points, with a search for the band edges over many further k-points): 42 s on 16 vCPUs (AMD EPYC)."]}}